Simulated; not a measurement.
{"formula": "PtCuAl3", "space_group": "P2_1/m", "property": "optical response and colour of a metal", "method": {"name": "r²SCAN", "program": "dft", "known_error": "In our tests on 21 metals, its reflectance near 633 nm missed the measured one by 4 percentage points in the median, but by 19 to 28 in copper, TiN and AuAl₂, and in an earlier test by 38 in VN."}, "notes": ["The spectrum is that of independent particles, without local fields or spin–orbit coupling. The free electrons' damping isn't calculated, but taken as 0.1 eV. The transitions between bands are smeared by 0.1 eV, and their lifetimes, which would smooth peaks and dips, are left out.", "A reflectance is a flat surface's at normal incidence, and the colour is that of its mirror reflection in daylight. They and ε are means over polarisations. The film is free-standing and has that mean ε, and the sunlight is AM1.5G. The sphere is far smaller than the wavelength, and a value for a range is a mean over photon energy.", "r²SCAN puts the filled d bands of Cu too high, so any transitions from them begin too low, in a true metal by some tenths of an eV.", "The lowest plasmon is taken as the first energy at which ε₁ rises through zero with an ε₂ under 2, or under 5 if that zero is sharp. The strongest peak of energy loss can lie far higher. Over 8 eV ε₁ often grazes zero, so the plasmon can be many eV wide, and another zero could have counted. Its energy hasn't been tested against measurement."], "values": {"unscreened_plasma_energy_of_free_electrons_eV": 5.89, "least_unscreened_plasma_energy_over_polarisations_eV": 5.13, "polarisation_of_plasmon_and_onset": "in the direction in which the crystal conducts best", "lowest_plasmon_eV": 17.38, "interband_onset_eV": null, "reflectance_percent": {"450 nm": 54, "550 nm": 52, "633 nm": 56, "650 nm": 59}, "permittivity_at_633_nm": {"ε1": -5.4, "ε2": 14}, "interband_ε2": {"0.5 eV": 54, "0.75 eV": 44, "1 eV": 31, "1.25 eV": 24, "1.5 eV": 21, "2 eV": 13, "3 eV": 14, "5 eV": 6.9}, "plasmonic_quality_−ε1/ε2_at_633_nm": 0.39, "colour_CIELAB": {"L*": 78, "a*": 2, "b*": -1, "C*": 2}, "sunlight_absorbed_by_an_opaque_piece_percent": 35, "daylight_through_a_10_nm_film_percent": 29, "width_of_hyperbolic_range_eV": 0.0, "absorption_of_a_small_sphere_in_water_um2_per_um3": {"400 to 700 nm": 17, "700 to 1350 nm": 5.0}, "mean_interband_ε2_from_800_to_2500_nm": 34}, "structure": {"cell": {"a": 5.099, "b": 4.198, "c": 7.155, "beta": 90.03}, "sites": [["Pt", "2e", 0.0007, 0.25, 0.2454], ["Cu", "2e", 0.6803, 0.25, 0.9117], ["Al", "2e", 0.1926, 0.25, 0.9021], ["Al", "2e", 0.4999, 0.25, 0.267], ["Al", "2e", 0.8323, 0.25, 0.5753]], "relaxed_in": "r²SCAN", "starting_structure": "a calculated one from the Alexandria database"}, "ground_state": {"method": "r²SCAN", "program": "dft", "energy_above_hull_meV_per_atom": 88, "magnetic_order": "none"}, "notes_on_the_results": {"notes": ["The free electrons' plasma energy is 5.89 eV (6.7 along b, 5.8 at 31° from c and 5.1 at 31° from a). The plasmon is given for light polarised in the direction in which the crystal conducts best. With the transitions between bands, the lowest plasmon lies at 17.38 eV, where that polarisation's ε₁ rises through zero and ε₂, with the free electrons' part, is 0.68.", "For light polarised in the direction in which the crystal conducts best, the ε₂ of the transitions between bands is already over 1 at 0.3 eV, the lowest energy that is looked at, so no onset is given. A clear window, in which it stays under 1 just above the plasmon, is looked for only where the plasmon lies under 5 eV.", "At 633 nm, by axis, ε is −9.4 + 18i at 16° from c, −6.7 + 11i along b and −0.22 + 12i at 16° from a. Depending on the polarisation, the reflectance runs from 46 to 64%, a contrast of 18 points.", "The absorption of a small sphere of it in water has no strong, clear peak between 0.5 and 5 eV, but rises to 77 μm² per μm³ by 5 eV. The sphere's plasmon needs ε₁ near −3.5 and a small ε₂.", "From 1.97 eV to 2.77 eV, ε₁ is negative for one polarisation and positive for another. But to count as hyperbolic it has to be larger in size than ε₂ in both, and no such range is 0.05 eV wide. Within that stretch it comes nearest at 2.16 eV, where ε is −6.3 + 16i at 13° from c and 4.8 + 15i at 13° from a."]}, "run_times": {"this_property": ["r²SCAN single point with independent-particle optics (10 atoms, 400 k-points, 200-point k-mesh for the optics, 105 bands, k·p interpolation between the k-points): 31 s on 16 vCPUs (AMD EPYC)."]}}